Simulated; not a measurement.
{"material": "PtSb on 4H-SiC(0001)", "family": "contacts to silicon carbide", "design": {"semiconductor": "4H-SiC", "face": "(0001)", "contact": "PtSb"}, "name": "PtSb on 4H-SiC(0001)", "semiconductor": "4H-SiC", "semiconductor_face": "(0001)", "contact": "PtSb", "contact_structure": "relaxed from COD 1538731", "contact_space_group": "P6_3/mmc", "spin": "none, so any magnetic order is left out", "terminating_element": null, "segregated_element": null, "method": "Periodic cells of alternating semiconductor and contact, each with two interfaces and its own orientation of the contact, which takes the strain. The learned potential PET-MAD chose each cell's endings and arrangement. Our DFT code then relaxed all but the semiconductor's middle in r²SCAN (PAW, 480 eV). A barrier joins r²SCAN's Fermi level to the bulk's HSE06 band edges through the electrostatic potential in that middle, with spin–orbit coupling in the valence edge. It is the named face's, and the interface energy is the mean of that face's and the opposite one's. The interface energy is against the bulk semiconductor and the strained contact, whose strain energy is the learned potential's, at the chemical potentials given, which are in the middle of any range that is left free, and against the pure element for any added atoms. That with no reservoir has each cell at the potentials that favour it least, of those that the two crystals allow. A relaxation has settled once its forces are under 0.12 eV/Å and the next step promises under 0.03 eV, or once they are under 0.35 eV/Å and two steps have gained under 0.03 eV.", "check_against_measurements": {"summary": "This method failed its comparison with measurements on such contacts. Against 8 published barriers of cleanly laid or reacted contacts on bare 6H-SiC, it was 0.39 eV off (root mean square), and 0.18 eV too high on average. Seven more, on oxygen-covered 3C-SiC, were 0.71 eV too low. Over all 15, the difference between two contacts was 0.51 eV off, which is worse than the 0.41 eV of predicting none, and had the right sign in only 12 of 23 pairs that differ by 0.2 eV or more. Most compounds, and interface energies, are unchecked. The calculated gaps are 0.11 to 0.14 eV under the measured ones in Hara's thesis (Kyoto University). So these values are this method's, and aren't known to be a real contact's.", "properties": {}}, "notes": ["on this polar face the barrier is rough, as the potential's slope in the semiconductor's middle is followed in a straight line to the face", "every interface is clean and at 0 K; the search lets the outer 3 to 4 Å of each crystal mix, which for a reactive metal can take up most or all of the contact, as that may be only 11 Å thick", "the search is short and can miss the lowest arrangement, and the barriers have no image lowering or band bending", "the k-mesh is shifted to leave out the zone's centre, so states at a band's very edge aren't sampled; a negative barrier means that the Fermi level lies in the band, and its size is rough", "VASP supplied the band edges' small steps from the k-mesh to the true extrema, and the spin–orbit shift", "the search could add or remove outer atoms, so the element that meets the contact needn't be the one that usually ends this face"], "electron_barrier_eV": 1.76, "hole_barrier_eV": 1.38, "hse06_band_gap_eV": 3.14, "interface_energy_J_per_m2": 0.88, "interface_energy_with_no_reservoir_J_per_m2": 1.6, "values_are": "means over the cells", "cells_without_a_result": 0, "barrier_standard_error_eV": 0.19, "barrier_standard_error_is": "from the 0.27 eV by which such a contact's cells usually scatter", "chemical_potentials_against_the_elements_eV": {"Si": -0.36, "C": -0.36, "Pt": -0.43, "Sb": -0.43}, "cells": [{"contact_face": "(0001)", "contact_strains_percent": [-2.6, -2.6], "area_angstrom2": 57.4, "formula": "C62Pt25Sb20Si70", "electron_barrier_eV": 1.82, "hole_barrier_eV": 1.32, "interface_energy_J_per_m2": 0.88, "rough_electron_barrier_at_the_opposite_face_eV": 1.12, "k_mesh": [4, 4, 1], "largest_force_eV_per_angstrom": 0.103, "relaxation_settled": true, "thickest_mixed_layer_angstrom": 0.0, "contact_atoms": 45, "contact_atoms_over_3.6_angstrom_from_the_semiconductors": 31, "structure_from_the_learned_potential": {"lattice_angstrom": [[-1.538, 7.991, 0.0], [-6.152, -5.327, 0.0], [-1.828, -2.882, 40.754]], "species": ["Pt", "Pt", "Pt", "Pt", "Sb", "Sb", "Sb", "Sb", "Pt", "Pt", "Pt", "Pt", "Si", "Si", "Si", "Si", "Si", "Si", "Si", "C", "C", "C", "C", "C", "C", "C", "Si", "Si", "Si", "Si", "Si", "Si", "Si", "C", "C", "C", "C", "C", "C", "C", "Si", "Si", "Si", "Si", "Si", "Si", "Si", "C", "C", "C", "C", "C", "C", "C", "Si", "Si", "Si", "Si", "Si", "Si", "Si", "C", "C", "C", "C", "C", "C", "C", "Si", "Si", "Si", "Si", "Si", "Si", "Si", "C", "C", "C", "C", "C", "C", "C", "Si", "Si", "Si", "Si", "Si", "Si", "Si", "C", "C", "C", "C", "C", "C", "C", "Si", "Si", "Si", "Si", "Si", "Si", "Si", "C", "C", "C", "C", "C", "C", "C", "Si", "Si", "Si", "Si", "Si", "Si", "Si", "C", "C", "C", "C", "C", "C", "C", "Si", "Si", "Si", "Si", "Si", "Si", "Si", "C", "C", "C", "C", "C", "C", "Si", "Si", "Si", "Si", "Si", "Si", "Si", "Pt", "Pt", "Pt", "Pt", "Pt", "Sb", "Sb", "Sb", "Sb", "Pt", "Pt", "Pt", "Pt", "Sb", "Sb", "Sb", "Sb", "Pt", "Pt", "Pt", "Pt", "Sb", "Sb", "Sb", "Sb", "Pt", "Pt", "Pt", "Pt", "Sb", "Sb", "Sb", "Sb"], "cartesian_positions_angstrom": [[-1.524, 4.435, -16.751], [-3.732, -2.301, -16.618], [-4.706, 1.73, -16.64], [-0.728, 0.555, -16.61], [-5.374, -0.615, -15.392], [-2.44, 2.305, -15.39], [-2.91, 6.291, -15.38], [-6.122, 3.542, -15.263], [-1.536, 4.434, -13.738], [-1.332, 0.616, -13.613], [-4.495, 1.207, -13.616], [-3.411, -1.838, -13.616], [-1.004, 2.606, -12.349], [-6.379, 0.488, -12.349], [-3.388, 4.882, -12.348], [-3.083, -0.005, -12.26], [-7.344, 2.64, -12.151], [-4.808, -2.955, -12.148], [-4.769, 2.972, -12.148], [-6.158, 0.032, -10.476], [-1.506, 2.648, -10.475], [-3.106, 5.303, -10.476], [-3.079, -0.003, -10.419], [-7.681, 2.673, -10.31], [-4.61, -2.68, -10.309], [-4.629, 2.663, -10.308], [-1.539, 4.437, -9.851], [-4.638, -0.882, -9.801], [-1.535, -0.914, -9.804], [-3.058, 1.788, -9.802], [-6.152, 1.769, -9.701], [-6.157, -3.553, -9.701], [-4.612, 4.44, -9.701], [-1.539, 4.437, -7.933], [-4.621, -0.877, -7.902], [-1.547, -0.902, -7.904], [-3.062, 1.773, -7.903], [-6.152, 1.768, -7.839], [-6.159, -3.55, -7.839], [-4.609, 4.441, -7.839], [-6.157, -1.766, -7.25], [-3.064, 3.548, -7.25], [-1.546, 6.203, -7.251], [-4.605, 0.889, -7.242], [-1.541, 0.876, -7.242], [-3.083, -1.771, -7.242], [-6.152, 3.55, -7.217], [-1.539, 0.882, -5.351], [-3.069, 3.548, -5.356], [-6.153, -1.769, -5.356], [-1.544, 6.21, -5.356], [-3.079, -1.772, -5.351], [-4.608, 0.889, -5.351], [-6.152, 3.551, -5.337], [-6.154, -3.55, -4.725], [-1.538, 4.439, -4.722], [-4.614, -0.886, -4.722], [-6.153, 1.772, -4.725], [-1.54, -0.89, -4.722], [-3.073, 1.774, -4.722], [-4.611, 4.439, -4.725], [-6.152, -3.552, -2.836], [-1.538, 4.44, -2.836], [-4.614, -0.888, -2.836], [-6.152, 1.776, -2.836], [-1.538, -0.888, -2.836], [-3.076, 1.776, -2.836], [-4.614, 4.44, -2.836], [-4.614, -2.664, -2.205], [-6.152, 0.0, -2.205], [-3.076, 0.0, -2.205], [-4.614, 2.664, -2.205], [0.0, 0.0, -2.205], [-1.538, 2.664, -2.205], [-3.076, 5.327, -2.205], [-4.614, -2.664, -0.312], [-6.152, 0.0, -0.312], [-3.076, 0.0, -0.312], [-4.614, 2.664, -0.312], [0.0, 0.0, -0.312], [-1.538, 2.664, -0.312], [-3.076, 5.327, -0.312], [-6.152, -3.552, 0.312], [-1.538, 4.44, 0.312], [-4.614, -0.888, 0.312], [-6.152, 1.776, 0.312], [-1.538, -0.888, 0.312], [-3.076, 1.776, 0.312], [-4.614, 4.44, 0.312], [-6.152, -3.552, 2.199], [-1.538, 4.44, 2.199], [-4.614, -0.888, 2.199], [-6.152, 1.776, 2.199], [-1.538, -0.888, 2.199], [-3.076, 1.776, 2.199], [-4.614, 4.44, 2.199], [-1.538, 0.888, 2.83], [-3.076, 3.552, 2.83], [-6.152, -1.776, 2.83], [-1.538, 6.215, 2.83], [-3.076, -1.776, 2.83], [-4.614, 0.888, 2.83], [-6.152, 3.552, 2.83], [-1.541, 0.896, 4.727], [-3.082, 3.548, 4.717], [-6.147, -1.774, 4.717], [-1.535, 6.218, 4.727], [-3.078, -1.774, 4.73], [-4.608, 0.892, 4.729], [-6.151, 3.545, 4.733], [-6.151, -3.548, 5.345], [-1.541, 4.432, 5.321], [-4.618, -0.878, 5.354], [-6.142, 1.767, 5.366], [-1.539, -0.881, 5.346], [-3.076, 1.783, 5.369], [-4.612, 4.436, 5.352], [-1.565, 4.411, 7.183], [-1.537, -0.87, 7.228], [-6.141, -3.543, 7.228], [-4.606, 4.439, 7.244], [-4.627, -0.866, 7.249], [-6.133, 1.754, 7.275], [-3.076, 1.786, 7.278], [-3.059, 5.343, 7.837], [-7.661, 2.666, 7.841], [-4.6, -2.638, 7.837], [-6.215, -0.047, 7.897], [-3.083, 0.012, 7.892], [-1.523, 2.66, 7.89], [-4.609, 2.674, 7.935], [-4.533, -2.604, 9.681], [-7.594, 2.701, 9.692], [-2.906, 5.397, 9.736], [-3.011, 0.057, 9.775], [-1.43, 2.74, 9.836], [-4.548, 2.76, 9.861], [-1.166, 4.642, 10.072], [-1.425, -0.809, 10.342], [-6.021, -3.523, 10.377], [-4.485, 4.581, 10.401], [-3.019, 1.844, 10.524], [-4.243, -1.048, 10.692], [-6.118, 2.216, 10.77], [-5.932, 0.115, 11.839], [-3.313, -2.407, 12.519], [-5.421, -4.284, 12.529], [-1.517, -0.464, 12.609], [-3.326, 1.555, 12.848], [-1.545, 5.944, 14.022], [-4.769, 3.362, 14.072], [-1.077, 2.136, 14.156], [-4.302, -0.59, 14.222], [-3.968, 5.564, 15.359], [-7.106, 2.868, 15.384], [-6.473, -1.122, 15.674], [-3.329, 1.52, 15.641], [-4.842, -2.902, 16.913], [-1.739, -0.247, 16.895], [-5.666, 1.131, 17.011], [-2.614, 3.787, 16.998], [-7.196, 2.908, 18.35], [-4.13, 5.566, 18.329], [-6.43, -1.112, 18.444], [-3.337, 1.541, 18.416], [-4.9, 3.343, 19.803], [-1.831, 6.007, 19.805], [-4.108, -0.685, 19.8], [-1.028, 1.987, 19.805], [-7.19, 2.886, 21.235], [-4.137, 5.553, 21.232], [-6.431, -1.129, 21.239], [-3.354, 1.547, 21.208], [-4.884, -2.893, 22.662], [-1.774, -0.229, 22.638], [-5.678, 1.077, 22.628], [-2.607, 3.806, 22.63]]}, "structure_relaxed_in_r2scan": {"lattice_angstrom": [[-1.538, 7.991, 0.0], [-6.152, -5.327, 0.0], [-1.847, -2.852, 40.751]], "species": ["Pt", "Pt", "Pt", "Pt", "Sb", "Sb", "Sb", "Sb", "Pt", "Pt", "Pt", "Pt", "Si", "Si", "Si", "Si", "Si", "Si", "Si", "C", "C", "C", "C", "C", "C", "C", "Si", "Si", "Si", "Si", "Si", "Si", "Si", "C", "C", "C", "C", "C", "C", "C", "Si", "Si", "Si", "Si", "Si", "Si", "Si", "C", "C", "C", "C", "C", "C", "C", "Si", "Si", "Si", "Si", "Si", "Si", "Si", "C", "C", "C", "C", "C", "C", "C", "Si", "Si", "Si", "Si", "Si", "Si", "Si", "C", "C", "C", "C", "C", "C", "C", "Si", "Si", "Si", "Si", "Si", "Si", "Si", "C", "C", "C", "C", "C", "C", "C", "Si", "Si", "Si", "Si", "Si", "Si", "Si", "C", "C", "C", "C", "C", "C", "C", "Si", "Si", "Si", "Si", "Si", "Si", "Si", "C", "C", "C", "C", "C", "C", "C", "Si", "Si", "Si", "Si", "Si", "Si", "Si", "C", "C", "C", "C", "C", "C", "Si", "Si", "Si", "Si", "Si", "Si", "Si", "Pt", "Pt", "Pt", "Pt", "Pt", "Sb", "Sb", "Sb", "Sb", "Pt", "Pt", "Pt", "Pt", "Sb", "Sb", "Sb", "Sb", "Pt", "Pt", "Pt", "Pt", "Sb", "Sb", "Sb", "Sb", "Pt", "Pt", "Pt", "Pt", "Sb", "Sb", "Sb", "Sb"], "cartesian_positions_angstrom": [[-1.531, 4.412, -16.793], [-3.693, -2.36, -16.515], [-4.746, 1.699, -16.592], [-0.728, 0.584, -16.521], [-5.404, -0.654, -15.356], [-2.46, 2.338, -15.378], [-2.85, 6.27, -15.338], [-6.121, 3.506, -15.211], [-1.523, 4.442, -13.72], [-1.302, 0.638, -13.633], [-4.52, 1.251, -13.647], [-3.412, -1.871, -13.654], [-0.978, 2.608, -12.347], [-6.376, 0.51, -12.349], [-3.397, 4.876, -12.351], [-3.088, -0.01, -12.324], [-7.364, 2.654, -12.132], [-4.787, -2.933, -12.134], [-4.779, 2.966, -12.13], [-6.16, 0.043, -10.471], [-1.498, 2.649, -10.471], [-3.108, 5.298, -10.47], [-3.08, -0.001, -10.46], [-7.683, 2.681, -10.293], [-4.604, -2.68, -10.294], [-4.634, 2.665, -10.293], [-1.538, 4.439, -9.852], [-4.633, -0.875, -9.814], [-1.544, -0.91, -9.816], [-3.058, 1.784, -9.817], [-6.155, 1.772, -9.692], [-6.156, -3.546, -9.692], [-4.608, 4.442, -9.691], [-1.539, 4.44, -7.929], [-4.62, -0.873, -7.905], [-1.55, -0.898, -7.907], [-3.063, 1.772, -7.907], [-6.156, 1.769, -7.831], [-6.158, -3.546, -7.831], [-4.607, 4.441, -7.831], [-6.156, -1.76, -7.251], [-3.062, 3.547, -7.251], [-1.551, 6.206, -7.251], [-4.605, 0.89, -7.245], [-1.543, 0.879, -7.245], [-3.084, -1.767, -7.245], [-6.153, 3.552, -7.216], [-1.541, 0.881, -5.352], [-3.068, 3.547, -5.355], [-6.152, -1.767, -5.355], [-1.547, 6.211, -5.355], [-3.081, -1.771, -5.352], [-4.608, 0.89, -5.351], [-6.152, 3.552, -5.335], [-6.155, -3.549, -4.724], [-1.538, 4.44, -4.721], [-4.614, -0.884, -4.721], [-6.153, 1.772, -4.724], [-1.542, -0.89, -4.721], [-3.073, 1.774, -4.721], [-4.61, 4.44, -4.724], [-6.152, -3.552, -2.836], [-1.538, 4.44, -2.836], [-4.614, -0.888, -2.836], [-6.152, 1.776, -2.836], [-1.538, -0.888, -2.836], [-3.076, 1.776, -2.836], [-4.614, 4.44, -2.836], [-4.614, -2.664, -2.205], [-6.152, 0.0, -2.205], [-3.076, 0.0, -2.205], [-4.614, 2.664, -2.205], [0.0, 0.0, -2.205], [-1.538, 2.664, -2.205], [-3.076, 5.327, -2.205], [-4.614, -2.664, -0.312], [-6.152, 0.0, -0.312], [-3.076, 0.0, -0.312], [-4.614, 2.664, -0.312], [0.0, 0.0, -0.312], [-1.538, 2.664, -0.312], [-3.076, 5.327, -0.312], [-6.152, -3.552, 0.312], [-1.538, 4.44, 0.312], [-4.614, -0.888, 0.312], [-6.152, 1.776, 0.312], [-1.538, -0.888, 0.312], [-3.076, 1.776, 0.312], [-4.614, 4.44, 0.312], [-6.152, -3.552, 2.199], [-1.538, 4.44, 2.199], [-4.614, -0.888, 2.199], [-6.152, 1.776, 2.199], [-1.538, -0.888, 2.199], [-3.076, 1.776, 2.199], [-4.614, 4.44, 2.199], [-1.538, 0.888, 2.83], [-3.076, 3.552, 2.83], [-6.152, -1.776, 2.83], [-1.538, 6.215, 2.83], [-3.076, -1.776, 2.83], [-4.614, 0.888, 2.83], [-6.152, 3.552, 2.83], [-1.542, 0.893, 4.724], [-3.085, 3.545, 4.708], [-6.149, -1.775, 4.712], [-1.537, 6.216, 4.724], [-3.08, -1.776, 4.726], [-4.609, 0.89, 4.723], [-6.151, 3.545, 4.729], [-6.152, -3.549, 5.345], [-1.547, 4.427, 5.321], [-4.619, -0.878, 5.354], [-6.142, 1.764, 5.366], [-1.542, -0.883, 5.348], [-3.078, 1.781, 5.368], [-4.612, 4.435, 5.352], [-1.572, 4.404, 7.172], [-1.542, -0.874, 7.228], [-6.142, -3.545, 7.224], [-4.609, 4.441, 7.241], [-4.629, -0.871, 7.242], [-6.136, 1.754, 7.268], [-3.08, 1.783, 7.276], [-3.057, 5.336, 7.836], [-7.663, 2.663, 7.836], [-4.603, -2.636, 7.84], [-6.225, -0.054, 7.896], [-3.092, 0.007, 7.892], [-1.525, 2.654, 7.888], [-4.615, 2.676, 7.931], [-4.535, -2.603, 9.686], [-7.598, 2.691, 9.688], [-2.898, 5.395, 9.736], [-3.02, 0.058, 9.784], [-1.42, 2.737, 9.837], [-4.548, 2.762, 9.854], [-1.149, 4.648, 10.079], [-1.429, -0.812, 10.331], [-6.013, -3.529, 10.382], [-4.483, 4.584, 10.406], [-3.018, 1.852, 10.518], [-4.237, -1.064, 10.72], [-6.116, 2.22, 10.774], [-5.922, 0.122, 11.858], [-3.245, -2.4, 12.531], [-5.384, -4.282, 12.529], [-1.508, -0.392, 12.588], [-3.312, 1.601, 12.839], [-1.616, 5.925, 13.968], [-4.771, 3.326, 14.088], [-1.073, 2.146, 14.126], [-4.247, -0.551, 14.211], [-3.945, 5.52, 15.371], [-7.164, 2.818, 15.342], [-6.47, -1.093, 15.602], [-3.318, 1.542, 15.694], [-4.867, -2.92, 16.872], [-1.737, -0.27, 16.867], [-5.682, 1.125, 16.958], [-2.572, 3.779, 16.998], [-7.213, 2.904, 18.358], [-4.14, 5.547, 18.294], [-6.391, -1.133, 18.43], [-3.3, 1.53, 18.438], [-4.923, 3.372, 19.79], [-1.822, 6.017, 19.811], [-4.092, -0.693, 19.777], [-1.002, 2.003, 19.816], [-7.191, 2.904, 21.304], [-4.141, 5.564, 21.244], [-6.397, -1.123, 21.254], [-3.356, 1.582, 21.184], [-4.875, -2.886, 22.707], [-1.783, -0.23, 22.66], [-5.701, 1.07, 22.651], [-2.619, 3.827, 22.628]]}}, {"contact_face": "(10-10)", "contact_strains_percent": [-1.8, -3.6], "area_angstrom2": 65.5, "formula": "C72Pt24Sb18Si82", "electron_barrier_eV": 1.7, "hole_barrier_eV": 1.43, "interface_energy_J_per_m2": 0.88, "rough_electron_barrier_at_the_opposite_face_eV": 1.04, "k_mesh": [6, 2, 1], "largest_force_eV_per_angstrom": 0.165, "relaxation_settled": true, "thickest_mixed_layer_angstrom": 0.0, "contact_atoms": 42, "contact_atoms_over_3.6_angstrom_from_the_semiconductors": 24, "structure_from_the_learned_potential": {"lattice_angstrom": [[0.0, 5.327, 0.0], [-12.303, 0.0, 0.0], [6.023, -0.954, 38.143]], "species": ["Sb", "Sb", "Sb", "Sb", "Sb", "Sb", "Pt", "Pt", "Pt", "Pt", "Pt", "Pt", "Si", "Si", "Si", "Si", "Si", "Si", "Si", "Si", "C", "C", "C", "C", "C", "C", "C", "C", "Si", "Si", "Si", "Si", "Si", "Si", "Si", "Si", "C", "C", "C", "C", "C", "C", "C", "C", "Si", "Si", "Si", "Si", "Si", "Si", "Si", "Si", "C", "C", "C", "C", "C", "C", "C", "C", "Si", "Si", "Si", "Si", "Si", "Si", "Si", "Si", "C", "C", "C", "C", "C", "C", "C", "C", "Si", "Si", "Si", "Si", "Si", "Si", "Si", "Si", "C", "C", "C", "C", "C", "C", "C", "C", "Si", "Si", "Si", "Si", "Si", "Si", "Si", "Si", "C", "C", "C", "C", "C", "C", "C", "C", "Si", "Si", "Si", "Si", "Si", "Si", "Si", "Si", "C", "C", "C", "C", "C", "C", "C", "C", "Si", "Si", "Si", "Si", "Si", "Si", "Si", "Si", "C", "C", "C", "C", "C", "C", "C", "C", "Si", "Si", "Si", "Si", "Si", "Si", "Si", "Si", "C", "C", "C", "C", "C", "C", "C", "C", "Si", "Si", "Si", "Si", "Si", "Si", "Si", "Si", "Si", "Si", "Pt", "Pt", "Pt", "Pt", "Pt", "Pt", "Sb", "Sb", "Sb", "Sb", "Sb", "Sb", "Pt", "Pt", "Pt", "Pt", "Pt", "Pt", "Sb", "Sb", "Sb", "Sb", "Sb", "Sb", "Pt", "Pt", "Pt", "Pt", "Pt", "Pt"], "cartesian_positions_angstrom": [[-6.651, 4.024, -16.369], [-2.502, 3.992, -16.452], [-10.797, 3.99, -16.356], [-0.263, 1.392, -15.512], [-8.528, 1.256, -15.292], [-4.309, 1.455, -15.278], [-2.126, 0.825, -13.687], [-10.642, 0.874, -13.68], [-2.934, 3.5, -13.743], [-7.342, 4.473, -13.701], [-6.389, 1.812, -13.615], [-11.967, 3.581, -13.64], [-4.763, 2.95, -12.334], [-0.157, 0.127, -12.354], [-9.194, 5.025, -12.301], [-1.342, 2.592, -12.32], [-10.35, 2.693, -12.216], [-3.515, 5.212, -12.16], [-7.981, 2.742, -12.187], [-5.832, 0.022, -12.166], [-0.022, 5.317, -10.459], [-4.629, 2.679, -10.434], [-9.207, 5.318, -10.419], [-1.526, 2.646, -10.449], [-10.748, 2.635, -10.381], [-3.101, 5.286, -10.349], [-7.687, 2.693, -10.34], [-6.156, 0.023, -10.324], [-3.086, 1.77, -9.809], [-10.768, 4.43, -9.803], [-1.542, 4.422, -9.792], [-12.294, 1.758, -9.79], [-6.15, 1.798, -9.748], [-9.215, 1.763, -9.741], [-7.686, 4.457, -9.727], [-4.634, 4.429, -9.693], [-3.077, 1.779, -7.91], [-10.771, 4.439, -7.906], [-1.536, 4.429, -7.902], [-12.304, 1.767, -7.901], [-6.148, 1.788, -7.864], [-9.226, 1.765, -7.865], [-7.692, 4.446, -7.853], [-4.619, 4.433, -7.835], [-1.539, 0.882, -7.262], [-12.303, 3.544, -7.258], [-9.234, 3.551, -7.242], [-3.071, 3.546, -7.24], [-10.768, 0.881, -7.246], [-4.61, 0.894, -7.235], [-7.686, 0.892, -7.223], [-6.157, 3.553, -7.212], [-12.303, 3.549, -5.363], [-1.539, 0.885, -5.365], [-9.232, 3.552, -5.352], [-10.768, 0.884, -5.355], [-6.154, 3.553, -5.333], [-7.688, 0.891, -5.34], [-3.071, 3.548, -5.352], [-4.61, 0.891, -5.348], [-10.768, 4.437, -4.723], [-12.305, 1.774, -4.727], [-7.694, 4.44, -4.717], [-9.23, 1.776, -4.722], [-4.611, 4.44, -4.721], [-6.15, 1.776, -4.715], [-1.535, 4.438, -4.726], [-3.072, 1.774, -4.722], [-10.765, 4.44, -2.836], [-12.303, 1.776, -2.836], [-7.69, 4.44, -2.836], [-9.227, 1.776, -2.836], [-4.614, 4.44, -2.836], [-6.152, 1.776, -2.836], [-1.538, 4.44, -2.836], [-3.076, 1.776, -2.836], [-9.227, 5.327, -2.205], [-10.765, 2.664, -2.205], [-6.152, 5.327, -2.205], [-7.69, 2.664, -2.205], [-3.076, 5.327, -2.205], [-4.614, 2.664, -2.205], [0.0, 0.0, -2.205], [-1.538, 2.664, -2.205], [-9.227, 5.327, -0.312], [-10.765, 2.664, -0.312], [-6.152, 5.327, -0.312], [-7.69, 2.664, -0.312], [-3.076, 5.327, -0.312], [-4.614, 2.664, -0.312], [0.0, 0.0, -0.312], [-1.538, 2.664, -0.312], [-10.765, 4.44, 0.312], [-12.303, 1.776, 0.312], [-7.69, 4.44, 0.312], [-9.227, 1.776, 0.312], [-4.614, 4.44, 0.312], [-6.152, 1.776, 0.312], [-1.538, 4.44, 0.312], [-3.076, 1.776, 0.312], [-10.765, 4.44, 2.199], [-12.303, 1.776, 2.199], [-7.69, 4.44, 2.199], [-9.227, 1.776, 2.199], [-4.614, 4.44, 2.199], [-6.152, 1.776, 2.199], [-1.538, 4.44, 2.199], [-3.076, 1.776, 2.199], [-12.303, 3.552, 2.83], [-1.538, 0.888, 2.83], [-9.227, 3.552, 2.83], [-10.765, 0.888, 2.83], [-6.152, 3.552, 2.83], [-7.69, 0.888, 2.83], [-3.076, 3.552, 2.83], [-4.614, 0.888, 2.83], [-12.304, 3.547, 4.729], [-1.539, 0.886, 4.732], [-9.232, 3.552, 4.723], [-10.767, 0.89, 4.725], [-6.149, 3.556, 4.719], [-7.686, 0.89, 4.722], [-3.072, 3.554, 4.727], [-4.608, 0.892, 4.73], [-10.772, 4.444, 5.348], [-12.308, 1.77, 5.361], [-7.691, 4.438, 5.336], [-9.226, 1.773, 5.344], [-4.61, 4.44, 5.349], [-6.146, 1.784, 5.344], [-1.533, 4.436, 5.36], [-3.071, 1.784, 5.36], [-7.694, 4.437, 7.216], [-6.146, 1.793, 7.231], [-9.223, 1.768, 7.231], [-4.612, 4.445, 7.238], [-10.777, 4.445, 7.236], [-1.53, 4.434, 7.254], [-3.068, 1.794, 7.256], [-0.006, 1.767, 7.259], [-6.163, 0.014, 7.832], [-10.764, 2.667, 7.834], [-3.063, 0.012, 7.858], [-7.689, 2.667, 7.858], [-9.23, 5.311, 7.856], [-4.61, 2.671, 7.892], [-0.009, 5.319, 7.915], [-1.527, 2.668, 7.921], [-6.184, 0.033, 9.693], [-3.063, 0.026, 9.718], [-10.747, 2.669, 9.699], [-9.224, 5.28, 9.75], [-7.701, 2.662, 9.766], [-4.615, 2.683, 9.825], [-0.021, 5.301, 9.848], [-1.499, 2.66, 9.857], [-4.626, 4.511, 10.3], [-9.242, 1.74, 10.331], [-7.644, 4.423, 10.409], [-6.176, 1.785, 10.437], [-12.221, 1.762, 10.431], [-10.762, 4.412, 10.466], [-3.055, 1.774, 10.464], [-1.61, 4.444, 10.528], [-4.73, -0.001, 12.456], [-8.787, 0.721, 12.533], [-10.909, 1.935, 12.459], [-2.431, 4.357, 12.836], [-7.116, 4.378, 12.832], [-6.456, 1.662, 12.835], [-10.716, 4.602, 12.864], [-2.949, 1.633, 12.846], [-0.604, 2.8, 13.83], [-4.69, 3.196, 14.211], [-8.894, 2.917, 14.201], [-2.606, 0.323, 15.382], [-6.778, 0.352, 15.444], [-10.929, 0.181, 15.45], [-0.637, 4.469, 16.929], [-4.714, 4.354, 16.716], [-8.833, 4.298, 16.784], [-0.57, 1.829, 16.354], [-4.661, 1.684, 16.658], [-8.914, 1.632, 16.608], [-10.915, 3.002, 17.956], [-2.639, 2.991, 17.955], [-6.766, 2.957, 17.886], [-0.597, 0.381, 19.259], [-4.662, 0.343, 19.125], [-8.829, 0.325, 19.134], [-2.66, 4.349, 20.452], [-6.698, 4.333, 20.339], [-10.854, 4.392, 20.548], [-2.639, 1.701, 20.454], [-6.768, 1.692, 20.274], [-10.83, 1.736, 20.394]]}, "structure_relaxed_in_r2scan": {"lattice_angstrom": [[0.0, 5.327, 0.0], [-12.303, 0.0, 0.0], [6.047, -0.896, 38.14]], "species": ["Sb", "Sb", "Sb", "Sb", "Sb", "Sb", "Pt", "Pt", "Pt", "Pt", "Pt", "Pt", "Si", "Si", "Si", "Si", "Si", "Si", "Si", "Si", "C", "C", "C", "C", "C", "C", "C", "C", "Si", "Si", "Si", "Si", "Si", "Si", "Si", "Si", "C", "C", "C", "C", "C", "C", "C", "C", "Si", "Si", "Si", "Si", "Si", "Si", "Si", "Si", "C", "C", "C", "C", "C", "C", "C", "C", "Si", "Si", "Si", "Si", "Si", "Si", "Si", "Si", "C", "C", "C", "C", "C", "C", "C", "C", "Si", "Si", "Si", "Si", "Si", "Si", "Si", "Si", "C", "C", "C", "C", "C", "C", "C", "C", "Si", "Si", "Si", "Si", "Si", "Si", "Si", "Si", "C", "C", "C", "C", "C", "C", "C", "C", "Si", "Si", "Si", "Si", "Si", "Si", "Si", "Si", "C", "C", "C", "C", "C", "C", "C", "C", "Si", "Si", "Si", "Si", "Si", "Si", "Si", "Si", "C", "C", "C", "C", "C", "C", "C", "C", "Si", "Si", "Si", "Si", "Si", "Si", "Si", "Si", "C", "C", "C", "C", "C", "C", "C", "C", "Si", "Si", "Si", "Si", "Si", "Si", "Si", "Si", "Si", "Si", "Pt", "Pt", "Pt", "Pt", "Pt", "Pt", "Sb", "Sb", "Sb", "Sb", "Sb", "Sb", "Pt", "Pt", "Pt", "Pt", "Pt", "Pt", "Sb", "Sb", "Sb", "Sb", "Sb", "Sb", "Pt", "Pt", "Pt", "Pt", "Pt", "Pt"], "cartesian_positions_angstrom": [[-6.649, 3.949, -16.332], [-2.53, 3.974, -16.445], [-10.809, 3.97, -16.358], [-0.243, 1.375, -15.548], [-8.502, 1.24, -15.327], [-4.263, 1.448, -15.293], [-2.048, 0.817, -13.663], [-10.618, 0.898, -13.673], [-2.959, 3.491, -13.722], [-7.372, 4.506, -13.684], [-6.369, 1.839, -13.629], [-11.97, 3.571, -13.608], [-4.773, 2.96, -12.313], [-0.127, 0.122, -12.355], [-9.229, 4.993, -12.292], [-1.365, 2.615, -12.314], [-10.366, 2.686, -12.2], [-3.498, 5.229, -12.18], [-7.983, 2.726, -12.212], [-5.834, 0.062, -12.18], [-0.015, 5.323, -10.452], [-4.631, 2.692, -10.415], [-9.214, 5.312, -10.408], [-1.523, 2.652, -10.44], [-10.742, 2.634, -10.361], [-3.106, 5.297, -10.353], [-7.69, 2.69, -10.351], [-6.151, 0.032, -10.33], [-3.087, 1.777, -9.81], [-10.769, 4.428, -9.79], [-1.544, 4.43, -9.794], [-12.291, 1.761, -9.783], [-6.154, 1.803, -9.751], [-9.213, 1.76, -9.74], [-7.684, 4.456, -9.739], [-4.633, 4.443, -9.692], [-3.077, 1.78, -7.906], [-10.772, 4.441, -7.894], [-1.535, 4.433, -7.899], [-12.304, 1.77, -7.894], [-6.151, 1.791, -7.863], [-9.223, 1.766, -7.861], [-7.691, 4.447, -7.857], [-4.62, 4.438, -7.833], [-1.54, 0.885, -7.262], [-12.304, 3.548, -7.255], [-9.231, 3.553, -7.244], [-3.071, 3.549, -7.244], [-10.768, 0.884, -7.245], [-4.613, 0.898, -7.238], [-7.685, 0.892, -7.225], [-6.159, 3.556, -7.216], [-12.304, 3.549, -5.359], [-1.54, 0.886, -5.363], [-9.231, 3.553, -5.351], [-10.768, 0.886, -5.352], [-6.154, 3.554, -5.334], [-7.687, 0.891, -5.34], [-3.072, 3.55, -5.352], [-4.611, 0.893, -5.348], [-10.768, 4.438, -4.723], [-12.305, 1.774, -4.726], [-7.692, 4.441, -4.717], [-9.229, 1.776, -4.722], [-4.612, 4.442, -4.721], [-6.15, 1.778, -4.715], [-1.537, 4.439, -4.726], [-3.073, 1.776, -4.722], [-10.765, 4.44, -2.836], [-12.303, 1.776, -2.836], [-7.69, 4.44, -2.836], [-9.227, 1.776, -2.836], [-4.614, 4.44, -2.836], [-6.152, 1.776, -2.836], [-1.538, 4.44, -2.836], [-3.076, 1.776, -2.836], [-9.227, 5.327, -2.205], [-10.765, 2.664, -2.205], [-6.152, 5.327, -2.205], [-7.69, 2.664, -2.205], [-3.076, 5.327, -2.205], [-4.614, 2.664, -2.205], [0.0, 0.0, -2.205], [-1.538, 2.664, -2.205], [-9.227, 5.327, -0.312], [-10.765, 2.664, -0.312], [-6.152, 5.327, -0.312], [-7.69, 2.664, -0.312], [-3.076, 5.327, -0.312], [-4.614, 2.664, -0.312], [0.0, 0.0, -0.312], [-1.538, 2.664, -0.312], [-10.765, 4.44, 0.312], [-12.303, 1.776, 0.312], [-7.69, 4.44, 0.312], [-9.227, 1.776, 0.312], [-4.614, 4.44, 0.312], [-6.152, 1.776, 0.312], [-1.538, 4.44, 0.312], [-3.076, 1.776, 0.312], [-10.765, 4.44, 2.199], [-12.303, 1.776, 2.199], [-7.69, 4.44, 2.199], [-9.227, 1.776, 2.199], [-4.614, 4.44, 2.199], [-6.152, 1.776, 2.199], [-1.538, 4.44, 2.199], [-3.076, 1.776, 2.199], [-12.303, 3.552, 2.83], [-1.538, 0.888, 2.83], [-9.227, 3.552, 2.83], [-10.765, 0.888, 2.83], [-6.152, 3.552, 2.83], [-7.69, 0.888, 2.83], [-3.076, 3.552, 2.83], [-4.614, 0.888, 2.83], [-12.305, 3.543, 4.726], [-1.539, 0.882, 4.73], [-9.233, 3.549, 4.72], [-10.768, 0.884, 4.723], [-6.15, 3.553, 4.714], [-7.686, 0.888, 4.718], [-3.072, 3.551, 4.722], [-4.608, 0.889, 4.726], [-10.773, 4.438, 5.35], [-12.307, 1.766, 5.362], [-7.691, 4.435, 5.334], [-9.226, 1.77, 5.342], [-4.611, 4.436, 5.347], [-6.146, 1.781, 5.343], [-1.534, 4.431, 5.36], [-3.071, 1.781, 5.36], [-7.692, 4.431, 7.208], [-6.144, 1.785, 7.226], [-9.221, 1.76, 7.226], [-4.612, 4.439, 7.231], [-10.778, 4.435, 7.237], [-1.533, 4.427, 7.252], [-3.066, 1.787, 7.253], [-0.001, 1.759, 7.26], [-6.162, 0.006, 7.832], [-10.757, 2.657, 7.844], [-3.068, 0.006, 7.859], [-7.686, 2.662, 7.85], [-9.228, 5.301, 7.854], [-4.608, 2.667, 7.889], [-0.011, 5.309, 7.918], [-1.524, 2.661, 7.919], [-6.177, 0.025, 9.693], [-3.071, 0.023, 9.718], [-10.736, 2.666, 9.721], [-9.221, 5.276, 9.739], [-7.684, 2.66, 9.75], [-4.606, 2.681, 9.821], [-0.023, 5.298, 9.853], [-1.503, 2.661, 9.855], [-4.626, 4.503, 10.305], [-9.211, 1.733, 10.318], [-7.649, 4.42, 10.4], [-6.162, 1.782, 10.42], [-12.233, 1.76, 10.425], [-10.758, 4.417, 10.471], [-3.056, 1.774, 10.464], [-1.612, 4.445, 10.517], [-4.75, 0.008, 12.457], [-8.823, 0.767, 12.506], [-10.991, 1.929, 12.46], [-2.427, 4.336, 12.807], [-7.185, 4.396, 12.821], [-6.449, 1.683, 12.82], [-10.709, 4.613, 12.887], [-2.968, 1.615, 12.848], [-0.613, 2.844, 13.853], [-4.712, 3.229, 14.171], [-8.923, 2.922, 14.156], [-2.583, 0.34, 15.377], [-6.816, 0.338, 15.426], [-10.919, 0.166, 15.459], [-0.646, 4.467, 16.928], [-4.743, 4.38, 16.745], [-8.819, 4.332, 16.883], [-0.525, 1.827, 16.334], [-4.653, 1.706, 16.553], [-8.938, 1.67, 16.531], [-10.914, 3.025, 17.96], [-2.65, 2.999, 17.93], [-6.769, 2.928, 17.854], [-0.601, 0.412, 19.232], [-4.657, 0.343, 19.115], [-8.836, 0.355, 19.15], [-2.607, 4.376, 20.446], [-6.676, 4.357, 20.324], [-10.856, 4.428, 20.581], [-2.685, 1.738, 20.385], [-6.797, 1.723, 20.248], [-10.842, 1.769, 20.337]]}}], "notes_on_the_results": {"notes": ["the search could add or remove atoms at the chemical potentials given, as if from a reservoir, and the interface energy includes what that gained; had the two crystals been their only source, with pure elements left over, the same cells would give 1.60 J/m², or less if those elements reacted in turn"]}, "run_times": ["structure search with the learned potential PET-MAD, 2 runs (177 to 196 atoms): 1,003 to 1,021 s each on 16 vCPUs (AMD EPYC).", "r²SCAN relaxation in our DFT code, 2 runs (177 to 196 atoms): 184 to 773 s each on 16 vCPUs (AMD EPYC).", "r²SCAN single point in our DFT code (177 atoms): 633 s on 16 vCPUs (AMD EPYC).", "r²SCAN single point in our DFT code (196 atoms): 338 s on 16 vCPUs (AMD EPYC)."]}